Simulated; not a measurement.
{"formula": "LiVSeS", "space_group": "P-3m1", "property": "refractive index and optical absorption", "method": {"name": "r²SCAN by independent particles, moved to HSE06's gap, without excitons, local fields, phonons or spin–orbit coupling", "program": "dft", "known_error": "We have no test on magnets, and in our tests on 54 other crystals with direct gaps over 1.2 eV, it missed the refractive index measured below the gap by 3% on average."}, "notes": ["HSE06 can open a false gap in a magnetic chalcogenide, pnictide or intermetallic compound of V, Cr, Fe, Co or Ni that is really a metal, or make a real gap far too wide: in one of our tests three times the measured one.", "The onsets share the error of HSE06's gap. In our tests on 44 magnetic insulators of 3d metals, HSE06 missed the measured gap, mostly an edge of absorption, by 0.7 eV on average, and was usually too wide.", "The remaining notes are on the crystal's structure and ground state.", "r²SCAN can choose the wrong magnetic order, or give one to a crystal that really has none."], "caution": "Some of these results are doubtful; see the notes after them.", "values": {"refractive_index_at_long_wavelengths": 3.26, "electronic_permittivity": 10.8, "refractive_index_at_589_nm": 3.27, "refractive_index_at_589_nm_by_polarisation": {"across c": 3.32, "along c": 2.99}, "birefringence_at_long_wavelengths": 0.924, "birefringence_at_589_nm": 0.613, "abbe_number": null, "onset_of_direct_absorption_at_1_per_μm_eV": 1.56, "onset_above_band_gap_eV": 0.17, "onset_of_direct_absorption_at_10_per_μm_eV": 1.59, "direct_absorption_at_589_nm_per_μm": 31, "efficiency_of_an_ideal_solar_cell_0.5_μm_thick_by_direct_absorption_percent": 26.8}, "structure": {"cell": {"a": 3.41, "c": 13.004}, "sites": [["Li", "1a", 0, 0, 0], ["Li", "1b", 0, 0, 0.5], ["V", "2c", 0, 0, 0.2383], ["Se", "2d", "1/3", "2/3", 0.3613], ["S", "2d", "1/3", "2/3", 0.1283]], "relaxed_in": "r²SCAN", "starting_structure": "a calculated one from the Open Quantum Materials Database"}, "ground_state": {"method": "r²SCAN", "program": "dft", "energy_above_hull_meV_per_atom": 57, "magnetic_order": "antiferromagnetic"}, "notes_on_the_results": {"notes": ["Every transition is moved up by 1.11 eV, which makes the least direct gap 1.56 eV, as in HSE06. The band gap in HSE06 is 1.39 eV, and without phonons nothing is absorbed between the two.", "The transition across r²SCAN's least direct gap is weak: its Kane energy 2|p|²/m is 0.29 eV, as a mean over polarisations (0.43 across c and 0.00 along c). That is summed over the 2 transitions within about 0.03 eV of the lowest. The first transition at that point whose mean Kane energy is 1 eV or more lies 2.53 eV higher. But absorption is strong just above that gap, so the transition across the least direct gap doesn't describe the edge.", "Some polarisation reaches 1 per μm at 1.56 eV, and at 1.77 eV all of them do, a spread of 0.21 eV. By axis, it is first reached at 1.56 eV across c and 1.77 eV along c.", "Up to 9 eV, the mean ε₂, smoothed by 0.1 eV, has peaks of 9.7 at 2.0 eV, 9.5 at 3.0 eV, 11 at 4.5 eV and 4.8 at 8.5 eV.", "Light of 589 nm lies above the direct gap, so the index there is the real part of a complex one, which we haven't tested and which can change fast with the wavelength. The mean index doesn't rise from 656 nm to 486, where it is 3.63 and 2.75, so it has no Abbe number.", "The mean indices, the absorption, its onsets and the efficiency are from n and k averaged over the three principal polarisations, whose permittivities are the eigenvalues of the complex tensor. The electronic permittivity is the mean of those eigenvalues in the static limit, and so needn't be the mean index squared. At 589 nm the three polarisations have indices of 2.99, 3.17 and 3.64, and coefficients 4πk/λ of 2.5, 22 and 69 per μm. The principal polarisations aren't all linear here, so their indices differ from those of linear ones, which give the birefringence. The calculated state has less symmetry than the space group, so the principal polarisations aren't those that the space group singles out, and this spectrum is that of one domain. A figure across c is from ε averaged over that plane. The onsets that are given for single polarisations are for linear ones, which needn't be these. Where the polarisations differ much, a real film or powder can be far from their mean, depending on its grains' size and orientation.", "Sunlight (AM1.5G) offers 33.3 mA/cm² above the band gap of 1.39 eV, of which a film 500 nm thick on a mirror, with no reflection at its front, absorbs 26.8 by direct transitions. With only the radiative loss of a perfect absorber with that gap, a film's efficiency would be 26.8%. That is as uncertain as the absorption near the edge.", "The shift exceeds the gap that it corrects, so the strength of the absorption near the edge is uncertain. Where that absorption is strong, the index is uncertain too, even at long wavelengths. In a magnet one shift for all transitions is crude, and those within an ion's own shell, which colour many such crystals, are missing. Its magnetic order, with its orbitals, has less symmetry than the given structure, and so adds to any difference between polarisations. Domains, or warmth, would average that part out.", "The order of its spins splits polarisations that the given structure makes alike, so the spread of the onsets is unsure, and the birefringence may owe something to that order.", "The remaining notes are on the crystal's structure and ground state.", "A non-collinear magnetic order, of which none was calculated, is likely to be lower.", "In its magnetic order, a distortion shifts atoms by up to 0.01 Å, which is averaged out in the structure that is given.", "Without a U, the gap in r²SCAN of a compound with moments on an open d shell can be several times too narrow."]}, "run_times": {"this_property": ["HSE06 single point with band energies (32 atoms, 12 k-points, bands at 6 k-points, spin-polarised): 3.5 min on 16 vCPUs (Intel Xeon).", "r²SCAN single point with independent-particle optics (32 atoms, 144 k-points, 299 bands, k·p interpolation between the k-points, spin-polarised): 3.6 min on 16 vCPUs (Intel Xeon).", "r²SCAN single point with independent-particle optics (32 atoms, 144 k-points, 1 k-point for the optics, 78 empty bands, spin-polarised): 3.1 min on 16 vCPUs (Intel Xeon).", "Together these used 2.7 vCPU-hours."]}}